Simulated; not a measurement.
{"fragment": "SiH3SiH2", "formula": "Si2H5", "covered_by": "N(CH3)2*, 5 in the cell, or 3.7 a nm²", "face": "C54-TiSi₂(111)", "about": "Part of a network of reactions for the thermal atomic layer deposition of TiSi2 on itself. The slab was cut from the crystal at rev-vdW-DF2's lattice (a = 4.805, b = 8.267, c = 8.541 Å), and is 6.9 Å thick, with its lowest 42% of atoms held and Si outermost. In rev-vdW-DF2 it had the lowest surface energy of 26 endings of 9 low-index faces that aren't polar, each in its smallest cell, at chemical potentials midway between those of the film's equilibria with its two neighbouring solids. In rev-vdW-DF2's tests of this slab with Cl, CO and an adatom, a finer k-mesh than the energies' moved an energy of adsorption by up to 0.01 eV (1.1%), a wider cell (where the site was the same) by 0.006 eV (0.5%), and more held layers by 0.04 eV (3.5%), where the percentages are of those energies' mean size. The film is taken to be this form of the crystal, though it may grow in another, or be amorphous.", "method": "Plane-wave PAW DFT in our DFT code. rev-vdW-DF2 made the structures and vibrations, from starts that learned potentials proposed, and r²SCAN+rVV10, optB88-vdW and RPBE are single points on those structures. optB88-vdW is close kin to rev-vdW-DF2, so their agreement shows little. RPBE has no dispersion, so it binds large fragments too weakly, to the slab and to each other. A star marks what is adsorbed. Energies are electronic, with no zero-point energy unless they say so. PET-MAD ran with D3 dispersion. The slab is Ti24Si48, with its lowest 30 atoms held, in a cell of 1.36 nm² by 25 Å, with a dipole correction. Its k-mesh is 2×2 shifted for structures and 3×3 for energies, which are extrapolated from a Gaussian smearing of 0.2 eV. Each energy had a search for lower electronic states. rev-vdW-DF2's also tested for a magnet, and the other methods have spin only where it found one. In a bond or a structure the slab's atoms are marked (s) and the layer's (l), and z is from the slab's highest atom under the layer alone. Atoms count as bonded within 1.22 times the sum of their covalent radii plus 0.1 Å, and hollows of different stacking aren't told apart. Wavenumbers are with the slab held still, so by the reduced mass the stretch of a bond to one of its atoms is too low, by up to about half where that atom is much the lighter. The layer is held still too, so the stretch of a heavy atom's bond to one of its light atoms can be several times too low. The layer's copies are spectators, and whatever the equation names is added to them. Every structure has that same count, which stay whole on the slab but are arranged anew, and its energy is taken against the layer alone, as its own search arranged it, which needn't be the lowest way. What is added can squeeze the spectators into the rest of a small cell, which can cost more than on a wide face at this coverage. Only a metal atom that is added, bare or in a complex, may bond to spectators, and not if one of its ligands is their like. Any other bond to one counts as another species, and so as another step. Whether such a layer would form, or last at a process's temperature, isn't tested here.", "the_layer_alone_in_rev-vdW-DF2": {"copies_by_their_bonds": {"N to 1 Si and 1 Ti": 3, "N to 1 Si": 2}}, "known_errors": ["Against 9 binding energies of H, O and small molecules on Ru, Rh and Ir, derived from measurements, the mean absolute error was 0.33 eV (29% of the mean size) in rev-vdW-DF2, 0.49 (43%) in r²SCAN+rVV10, 0.33 (29%) in optB88-vdW and 0.29 (25%) in RPBE. In rev-vdW-DF2, all of them were too strong. RPBE's error is mostly that of NH₃ and two alkanes, which it binds too weakly or not at all. In rev-vdW-DF2, 7 differences between them of over 0.2 eV (0.61 on average) were 25% off, and 100% had the right sign. So rev-vdW-DF2 missed our pass mark (0.2 eV and 25%, with differences under 50% off and 85% right in sign). Trends between faces are barely tested. No measured case had a halogen, a precursor or a large ligand, or was on Mo or a compound.", "That check is of clean faces. Among spectators only two values were checked, water's binding among O on Ru and CO's barrier to burning among O on Rh (with 0.44 of a layer, against the measured 0.5), and the mean absolute error was 0.18 eV (20% of the mean size) in rev-vdW-DF2, 0.33 (37%) in r²SCAN+rVV10, 0.18 (21%) in optB88-vdW and 0.27 (30%) in RPBE. These are too few for a pass.", "A lower arrangement may exist. A fragment that is no step's reactant has seldom had such a start.", "Of 161 random states and tops on covered faces, a search twice as long from another seed found one lower by over 0.1 eV for 29 (18%), by 1.12 eV at most, and only a higher one for 25. It found one for 1 of the 2 that had none.", "In 14 random cases with no spin in the narrower cells, VASP's r²SCAN+rVV10 gave the saddles' heights over their two ends within 0.008 eV of this program's on average (1.0% of their mean size), and 0.04 eV at worst."], "search": "The learned potential PET-MAD relaxed 68 starts, and then 32 changes to the lowest. Some were set aside, as it broke up (3 starts). Another learned potential relaxed the lowest again. DFT relaxed 5 of the proposed structures.", "reaction": "2 SiH4(g) → SiH3SiH2* + 1.5 H2(g)", "its_energy_eV": {"covered": {"rev-vdW-DF2": -0.15, "r²SCAN+rVV10": -0.14, "optB88-vdW": -0.15, "RPBE": 0.98, "range": "1.13 eV, 318% of their mean size (0.01 eV without RPBE)", "signs": "differ, but only by RPBE's"}, "clean": {"rev-vdW-DF2": -0.53, "r²SCAN+rVV10": -0.53, "optB88-vdW": -0.48, "RPBE": 0.12}}, "rise_from_the_clean_face_eV": {"rev-vdW-DF2": 0.38, "r²SCAN+rVV10": 0.39, "optB88-vdW": 0.33, "RPBE": 0.85, "range": "0.52 eV, 107% of their mean size (0.06 eV without RPBE)", "signs": "agree"}, "in_rev-vdW-DF2": {"bonded": "Si to 1 Si and 1 Ti; H to 1 Ti", "bonded_on_the_clean_face": "Si to 1 Si and 1 Ti; H to 1 Ti", "bonds_to_the_slab_Å": {"Si1–Si(s)": [2.33], "Si1–Ti(s)": [2.79], "H2–Ti(s)": [1.98]}, "own_bonds_Å": {"Si1–H2": 1.6, "Si1–H3": 1.5, "Si1–Si4": 2.35, "Si4–H5": 1.5, "Si4–H6": 1.49, "Si4–H7": 1.5}, "bader_charge_e": -0.34, "bader_charges_e": {"Si1": 1.03, "H2": -0.63, "H3": -0.65, "Si4": 1.87, "H5": -0.65, "H6": -0.65, "H7": -0.65}, "work_function_eV": {"the_layer_alone": 3.29, "with_it": 3.55}, "wavenumbers_cm-1": "71 85 101 156 173 272 415 454 472 505 660 737 851 908 920 1106 1446 2072 2108 2118 2164", "to_the_nearest_spectators_Å": ["H6–H(l) 2.42", "Si1–H(l) 2.97", "Si4–H(l) 3.07"], "structure_Å": "Si1 0.00 0.00 1.45; H2 -1.25 -0.75 0.78; H3 0.85 -1.09 2.04; Si4 -0.64 1.25 3.33; H5 -1.84 0.82 4.12; H6 -0.82 2.69 3.00; H7 0.55 1.16 4.25; Ti(s) -0.87 -0.53 -1.15; Si(s) 0.59 1.58 -0.17; H(l) -1.13 5.06 2.60; H(l) 2.95 0.28 1.15; H(l) -2.47 -1.20 3.12"}, "run_times": ["a search for a fragment's layers with the learned potential PET-MAD (180 atoms): 5,243 s on 16 vCPUs (AMD EPYC).", "anneals by molecular dynamics, and relaxations with a learned potential, and not DFT (117 atoms): 127 s on one shared H100.", "relaxations with a learned potential, and not DFT, 2 runs (117 to 124 atoms): 1 to 2 s each on one shared H100.", "rev-vdW-DF2 relaxation of a slab in our DFT code, 10 runs (117 to 124 atoms): 120 to 611 s each on 16 vCPUs (AMD EPYC, Intel Xeon).", "rev-vdW-DF2 single point on a slab in our DFT code, with a search for lower electronic states, 3 runs (117 to 124 atoms): 78 to 301 s each on 16 vCPUs (AMD EPYC, Intel Xeon).", "a search for a fragment's poses with the learned potential PET-MAD (79 atoms): 205 s on 16 vCPUs (AMD EPYC).", "a search for a fragment's poses among spectators with the learned potential PET-MAD (124 atoms): 433 s on 16 vCPUs (AMD EPYC).", "r²SCAN+rVV10 single point on a slab in our DFT code, with a search for lower electronic states, 2 runs (117 to 124 atoms): 128 to 179 s each on 16 vCPUs (AMD EPYC).", "optB88-vdW single point on a slab in our DFT code, with a search for lower electronic states, 2 runs (117 to 124 atoms): 63 to 98 s each on 16 vCPUs (AMD EPYC, Intel Xeon).", "RPBE single point on a slab in our DFT code, with a search for lower electronic states, 2 runs (117 to 124 atoms): 45 to 66 s each on 16 vCPUs (AMD EPYC, Intel Xeon).", "rev-vdW-DF2 force constants of an adsorbate by finite differences in our DFT code, 2 runs (124 atoms): 365 to 627 s each on 16 vCPUs (AMD EPYC, Intel Xeon)."]}